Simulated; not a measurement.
{"step": "CH3C(CH2)NC(CH2)NC(CH2)CH3* → CH3C(CH)NC(CH2)NC(CH2)CH3* + H*", "face": "η₂-CuAl(001)", "about": "Part of a network of reactions for the thermal atomic layer deposition of CuAl on itself. The slab was cut from the crystal at rev-vdW-DF2's lattice (a = 12.064, b = 4.085, c = 6.914 Å), and is 11.3 Å thick, with its lowest 70% of atoms held and Al and Cu outermost. That cell is monoclinic, with β = 124.9°. In rev-vdW-DF2 it had the lowest surface energy of 43 endings of 6 low-index faces that aren't polar, each in its smallest cell, at chemical potentials midway between those of the film's equilibria with its two neighbouring solids. In rev-vdW-DF2's tests of this slab with Cl, CO and an adatom, a finer k-mesh than the energies' moved an energy of adsorption by up to 0.02 eV (1.6%), a wider cell (where the site was the same) by 0.01 eV (1.1%), and more held layers by 0.05 eV (3.6%), where the percentages are of those energies' mean size. The film is taken to be this form of the crystal, though it may grow in another, or be amorphous.", "method": "Plane-wave PAW DFT in our DFT code. rev-vdW-DF2 made the structures and vibrations, from starts that learned potentials proposed, and r²SCAN+rVV10, optB88-vdW and RPBE are single points on those structures. optB88-vdW is close kin to rev-vdW-DF2, so their agreement shows little, and RPBE has no dispersion, so it binds large fragments too weakly. A star marks what is adsorbed. Each fragment is alone in its cell on a clean face, where a film that grows is crowded and rough. Energies are electronic, with no zero-point energy unless they say so. The slab is Al72Cu66, with its lowest 96 atoms held, in a cell of 1.48 nm² by 30 Å, with a dipole correction. Its k-mesh is 2×2 shifted for structures and 3×3 shifted for energies, which are extrapolated from a Gaussian smearing of 0.2 eV. Each energy had a search for lower electronic states. rev-vdW-DF2's also tested for a magnet, and the other methods have spin only where it found one. Wavenumbers are with the slab held still, so by the reduced mass the stretch of a bond to one of its atoms is too low, by up to about half where that atom is much the lighter. Reactants and products are each at their lowest found, and apart, from runs that aren't among those timed here. Atoms count as bonded within 1.22 times the sum of their covalent radii plus 0.1 Å, and hollows of different stacking aren't told apart.", "search": "The learned potential PET-MAD began 18 scans and 40 guesses with the bonds half made, and refined the lowest, which it also tried at 24 other places. Another learned potential climbed from 32 copies of the lowest tops. DFT tried 3 of the lowest paths, and a lower one may exist. Moves between sites and conformers are taken to be faster than the step. One calculator jumped between all these structures, which is the likely cause of any warning on its trajectory's energy.", "known_errors": ["Against 15 barriers of small molecules on Ru, Rh, Ir and NiAl, derived from measurements (three are those of functionals that match molecular beams, one of them RPBE), the mean absolute error was 0.41 eV (46% of the mean size) in rev-vdW-DF2, 0.50 (55%) in r²SCAN+rVV10, 0.35 (39%) in optB88-vdW and 0.16 (18%) in RPBE. On average rev-vdW-DF2 put the 7 from the gas 0.56 eV (77%) too low, the 5 splittings on the surface 0.29 eV (31%) too low and the 3 recombinations 0.28 eV (22%) too high. In rev-vdW-DF2, 29 differences between them of over 0.2 eV (0.87 on average) were 58% off, and 86% had the right sign. So rev-vdW-DF2 missed our pass mark (0.2 eV and 25%, with differences under 50% off and 85% right in sign). RPBE met it. Trends between faces are barely tested. No measured case had a halogen, a precursor or a large ligand, or was on Mo or a silicide.", "A random 162 steps were searched again on PET-MAD alone, about three times as hard and from another seed. In rev-vdW-DF2 its top was over 0.1 eV lower (about 14% of a typical barrier) in 24, and that much higher in 11. Only 10 of the lower ones were converged saddles that lead to the products, and those were at most 0.5 eV lower.", "As a test of the program alone, VASP made r²SCAN+rVV10 single points on the same structures for 1099 steps of smaller fragments without spin. Its barriers differed from our DFT code's by a mean 0.004 eV (0.6% of their mean size), and by at most 0.03."], "outcome": "The top is a saddle that was converged on DFT's forces, with a negative curvature along its mode. DFT relaxations from its two sides gave the structures before and after it. Those could stop at 0.05 eV/Å, so either may be a shelf and no true minimum.", "top_above_the_reactants_eV": {"rev-vdW-DF2": 1.05, "r²SCAN+rVV10": 1.25, "optB88-vdW": 1.03, "RPBE": 1.15, "range": "0.22 eV, 20% of their mean size (0.22 eV without RPBE)"}, "reaction_energy_eV": {"rev-vdW-DF2": 0.02, "r²SCAN+rVV10": 0.07, "optB88-vdW": -0.01, "RPBE": 0.08, "range": "0.09 eV, of values near zero (0.08 eV without RPBE)", "signs": "too near zero to tell"}, "rates": {"about": "By transition-state theory, at kT/h over the highest in free energy of the top and the two sides, with no tunnelling, diffusion or count of equivalent paths. Where two fragments meet, a constant is per site, and is to be multiplied by both coverages. The adsorbate's atoms vibrate harmonically on a rigid slab, with imaginary modes and those under 50 cm⁻¹ raised to that, which understates the entropy of what is loosely bound.", "°C": [200, 300, 400], "forward": {"rev-vdW-DF2_zero_point_change_to_the_top_eV": -0.22, "rev-vdW-DF2_prefactor_over_the_top_at_300_°C_per_s": "1.0e+13", "log10_rate_constant_per_s": {"rev-vdW-DF2": [4.1, 5.7, 6.9], "r²SCAN+rVV10": [1.9, 3.9, 5.3], "optB88-vdW": [4.2, 5.8, 7.0], "RPBE": [3.0, 4.8, 6.1], "range": [2.3, 1.9, 1.7], "range_without_RPBE": [2.3, 1.9, 1.7]}}, "backward": {"rev-vdW-DF2_zero_point_change_to_the_top_eV": -0.08, "rev-vdW-DF2_prefactor_over_the_top_at_300_°C_per_s": "1.2e+13", "log10_rate_constant_per_s": {"rev-vdW-DF2": [2.9, 4.7, 6.0], "r²SCAN+rVV10": [1.3, 3.4, 4.9], "optB88-vdW": [2.7, 4.6, 5.9], "RPBE": [2.5, 4.4, 5.7], "range": [1.6, 1.3, 1.1], "range_without_RPBE": [1.6, 1.3, 1.1]}}}, "in_rev-vdW-DF2": {"apart": {"CH3C(CH2)NC(CH2)NC(CH2)CH3*": "C to 1 Al (×2); N to 1 Al (×2)", "CH3C(CH)NC(CH2)NC(CH2)CH3*": "C to 1 Al and 1 Cu; N to 1 Al (×2); C to 1 Al", "H*": "H to 1 Al"}, "along_the_path": {"before": {"eV_against_the_top_on_the_structures_mesh": -0.94, "parting_C16–H18_Å": 1.09, "bonded": "C to 1 Al; N to 1 Al (×2)"}, "top": {"eV_against_the_top_on_the_structures_mesh": 0.0, "parting_C16–H18_Å": 1.44, "bonded": "C to 1 Al (×2); N to 1 Al (×2); H to 1 Al"}, "after": {"eV_against_the_top_on_the_structures_mesh": -0.72, "parting_C16–H18_Å": 2.76, "bonded": "C to 1 Al (×2); N to 1 Al (×2); C to 1 Cu; H to 1 Al"}}, "at_the_top": {"bonds_to_the_slab_Å": {"C1–Al(s)": [2.11], "N9–Al(s)": [1.96], "N14–Al(s)": [1.98], "C16–Al(s)": [2.03], "H18–Al(s)": [1.77]}, "own_bonds_Å": {"C1–C4": 1.43, "C4–C5": 1.5, "C4–N9": 1.33, "N9–C10": 1.42, "C10–C11": 1.4, "C10–N14": 1.36, "N14–C15": 1.44, "C15–C16": 1.38, "C15–C19": 1.49}, "bader_charge_e": -2.57, "bader_charges_e": {"C1": -0.51, "C4": 0.54, "C5": 0.02, "N9": -1.41, "C10": 0.75, "C11": -0.16, "N14": -1.36, "C15": 0.28, "C16": -0.61, "C19": 0.03}, "work_function_eV": {"clean": 4.1, "with_it": 3.7}, "largest_move_of_a_slab_atom_Å": 0.45, "wavenumbers_cm-1": "895i 49 83 110 141 149 155 173 191 207 235 255 286 323 335 368 442 464 485 516 562 571 619 625 667 682 721 745 791 844 863 879 941 961 992 996 1005 1007 1045 1094 1198 1224 1273 1292 1338 1340 1345 1398 1413 1413 1417 1434 1455 1476 1501 2891 2917 2929 2954 2962 3008 3020 3051 3056 3064 3146", "structure_Å": "C1 0.00 0.00 2.06; H2 0.73 -0.40 2.77; H3 -0.70 -0.76 1.70; C4 -0.63 1.22 2.47; C5 0.02 2.00 3.58; H6 -0.72 2.55 4.18; H7 0.60 1.34 4.23; H8 0.70 2.75 3.14; N9 -1.70 1.68 1.82; C10 -2.30 2.91 2.19; C11 -3.68 2.85 2.45; H12 -4.19 3.74 2.82; H13 -4.08 1.88 2.78; N14 -1.54 4.02 2.03; C15 -2.12 5.18 2.66; C16 -3.04 5.96 1.98; H17 -3.63 6.64 2.61; H18 -2.39 7.08 1.35; C19 -1.61 5.46 4.04; H20 -2.10 6.34 4.47; H21 -0.52 5.65 4.01; H22 -1.75 4.60 4.71; Al(s) 0.96 0.35 0.21; Al(s) -2.44 1.25 0.06; Al(s) -0.49 4.20 0.36; Al(s) -3.75 5.32 0.19; Al(s) -1.65 8.11 0.10"}}, "notes": ["Whatever has over nine atoms other than H is in a wider cell than the rest. Each energy is taken against its own cell's clean slab."], "run_times": ["a search for a fragment's poses with the learned potential PET-MAD (160 atoms): 1,578 s on 16 vCPUs (AMD EPYC).", "a search for a step's saddles with the learned potential PET-MAD (160 atoms): 1,946 s on 16 vCPUs (AMD EPYC).", "rev-vdW-DF2 search for a saddle and its ends in our DFT code, with the learned potential PET-MAD choosing the steps, 2 runs (160 atoms): 1,315 to 1,624 s each on 16 vCPUs (AMD EPYC).", "rev-vdW-DF2 relaxation of a slab in our DFT code (138 atoms): 83 s on 16 vCPUs (AMD EPYC).", "rev-vdW-DF2 single point on a slab in our DFT code, with a search for lower electronic states, 3 runs (138 to 160 atoms): 58 to 984 s each on 16 vCPUs (AMD EPYC, Intel Xeon).", "r²SCAN+rVV10 single point on a slab in our DFT code, with a search for lower electronic states, 2 runs (138 to 160 atoms): 311 to 749 s each on 16 vCPUs (AMD EPYC, Intel Xeon).", "optB88-vdW single point on a slab in our DFT code, with a search for lower electronic states, 2 runs (138 to 160 atoms): 143 to 238 s each on 16 vCPUs (AMD EPYC, Intel Xeon).", "RPBE single point on a slab in our DFT code, with a search for lower electronic states, 2 runs (138 to 160 atoms): 90 to 166 s each on 16 vCPUs (AMD EPYC, Intel Xeon).", "searches for saddles and their ends with a learned potential, and not DFT (160 atoms): 20 s on one shared H100.", "rev-vdW-DF2 force constants of an adsorbate by finite differences in our DFT code, 4 runs (160 atoms): 1,039 to 3,661 s each on 16 vCPUs (AMD EPYC, Intel Xeon)."]}